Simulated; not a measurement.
{"formula": "CaLa2FeO6", "space_group": "C2/m", "property": "electric field gradients and quadrupole couplings", "method": {"name": "r²SCAN+U (U = 2.5 eV on Fe)", "program": "dft", "known_error": "In our tests on 74 crystals, none a known magnet or with a U, 83 quadrupole couplings lay typically 10% from the measured ones, but small ones can be far off, and in four salts with nearly degenerate d orbitals Fe's Mössbauer splittings were mostly 1.6 to 3 times too large."}, "notes": ["The gradients are for atoms at rest. Vzz is the tensor's principal value of largest size. A coupling is the size of eQVzz/h, for the isotope's tabulated quadrupole moment Q (Stone, IAEA, INDC(NDS)-0833, 2021). A site's number counts its element's sites in the structure's order.", "The gradients are those of the magnetic state, whose order, uneven filling of the orbitals or slight distortion can give a site a gradient or an asymmetry that the structure's symmetry forbids. Where it makes a site's atoms differ, the largest is given. An NQR line leaves out the hyperfine field of that order, which would split it.", "The remaining notes are on the crystal's structure and ground state.", "In our tests on oxides, the gap in r²SCAN with a U missed measured ones by 0.5 eV on average, and was about as often too wide as too narrow.", "r²SCAN+U can choose the wrong magnetic order, or give one to a crystal that really has none."], "caution": "Some of these results are doubtful; see the notes after them.", "structure": {"cell": {"a": 9.909, "b": 5.538, "c": 5.704, "beta": 121.24}, "sites": [["Ca", "2a", 0, 0, 0], ["La", "4i", 0.2426, 0, 0.7312], ["Fe", "2d", 0, 0.5, 0.5], ["O", "4i", 0.2621, 0, 0.1514], ["O", "8j", 0.0621, 0.2654, 0.3408]], "relaxed_in": "r²SCAN+U (U = 2.5 eV on Fe)", "starting_structure": "a calculated one from the Materials Project"}, "values": {"sites": {"Ca": {"Vzz_1e21_V_per_m2": -2.22, "asymmetry": 0.96, "isotope": "43Ca", "quadrupole_coupling_size_MHz": 2.19, "highest_NQR_line_MHz": 0.422}, "La": {"Vzz_1e21_V_per_m2": -15.0, "asymmetry": 0.91, "Vzz_axis": "along c (towards a neighbouring O)", "isotope": "139La", "quadrupole_coupling_size_MHz": 74.6, "highest_NQR_line_MHz": 14.6}, "Fe": {"Vzz_1e21_V_per_m2": 1.79, "asymmetry": 0.68}, "O1": {"Vzz_1e21_V_per_m2": -2.81, "asymmetry": 0.54, "isotope": "17O", "quadrupole_coupling_size_MHz": 1.74, "highest_NQR_line_MHz": 0.496}, "O2": {"Vzz_1e21_V_per_m2": 6.14, "asymmetry": 0.04, "isotope": "17O", "quadrupole_coupling_size_MHz": 3.8, "highest_NQR_line_MHz": 1.14}}}, "ground_state": {"method": "r²SCAN+U", "program": "dft", "energy_above_hull_meV_per_atom": 71, "magnetic_order": "antiferromagnetic"}, "notes_on_the_results": {"notes": ["Where the asymmetry is near 1, Vzz's sign and axis say little.", "The remaining notes are on the crystal's structure and ground state.", "The crystal's relaxation began in space group P-1 with 10 atoms in the primitive cell, and ended within 0.03 Å of the higher symmetry of space group C2/m.", "The electrons with a U may settle in several states, and this is the lowest that a search found in this cell."]}, "run_times": {"this_property": ["r²SCAN+U single point with electric field gradients (20 atoms, 175 k-points, spin-polarised): 52 s on 16 vCPUs (AMD EPYC)."]}}